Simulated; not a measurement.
{"formula": "MgB4", "space_group": "Pnma", "property": "relaxed structure and ground state", "method": {"name": "PBEsol", "program": "VASP 6.6.1", "in_general": "The crystal is relaxed with density functional theory in VASP, a plane-wave PAW code, using PBEsol, a GGA functional, with spin. DFT starts from a learned potential's guess (PET-MAD or PET-OMat) where that lies near the starting structure, and from the starting structure too where the guess goes far. A few collinear magnetic orders are tried wherever a moment survives, and the relaxation keeps the starting symmetry unless such an order lowers it. All this is at 0 K, for perfectly ordered crystals, without zero-point energy, spin–orbit coupling, a Hubbard U or long-range dispersion forces. VASP gives the energies, forces and stresses, and our own optimiser moves the atoms and the cell, with the stress corrected for the finite cutoff."}, "values": {"volume_Å3_per_atom": 8.83, "density_g_per_cm3": 2.54, "formation_energy_eV_per_atom": -0.139, "band_gap_eV": 0.34, "least_direct_gap_eV": 0.76, "magnetic_order": "none"}, "structure": {"cell": {"a": 5.437, "b": 4.38, "c": 7.416}, "sites": [["Mg", "4c", 0.0487, 0.25, 0.138], ["B", "4c", 0.0541, 0.25, 0.6463], ["B", "4c", 0.2221, 0.25, 0.8456], ["B", "8d", 0.1329, 0.0579, 0.4369]], "relaxed_in": "PBEsol", "starting_structure": "a measured one from the Crystallography Open Database", "before_relaxation": {"space_group": "Pnma", "cell": {"a": 5.464, "b": 4.428, "c": 7.472}, "sites": [["Mg", "4c", 0.051, 0.25, 0.136], ["B", "4c", 0.059, 0.25, 0.646], ["B", "4c", 0.225, 0.25, 0.843], ["B", "8d", 0.13, 0.058, 0.434]]}}, "measured": ["Measured at an unlisted temperature: a = 5.464 Å, b = 4.428 Å and c = 7.472 Å (Comptes Rendus Hebdomadaires des Seances de l'Academie des Sciences, Serie C, Sciences Chimiques 275, 41, 1972; COD 1511477). The relaxed volume is 2.3% smaller. In the measured cell, the relaxed fractional coordinates put every atom within 0.03 Å of its measured place."], "notes_on_the_results": {"notes": ["Relaxed MgB₄: space group Pnma, 20 atoms in the primitive cell, 8.83 Å³ per atom, 2.54 g/cm³", "Neighbours: Mg has 11 B at 2.36 to 2.77 Å [2 more B at 2.95 Å]. B1 has 6 B at 1.74 to 1.82 Å and 2 Mg at 2.77 Å. B2 has 4 B (2 at 1.70, 1 at 1.74 and 1 at 1.81 Å) and 3 Mg (1 at 2.36 and 2 at 2.64 Å). B3 has 5 B at 1.68 to 1.82 Å and 3 Mg (1 at 2.41, 1 at 2.48 and 1 at 2.65 Å). The shortest Mg–Mg distance is 3.04 Å.", "Formation energy: −0.139 eV per atom, from hcp Mg (space group P6_3/mmc) and α-rhombohedral B (space group R-3m).", "Magnetism: no moments survive from a start with parallel spins.", "Band gap (PBEsol): 0.34 eV, indirect, from Γ to a point near k = (0.32, 0, 0.46). The least direct gap is 0.76 eV, at a point near k = (0, 0, 0.19). Here k is in the reciprocal axes of the conventional cell."]}, "run_times": {"this_calculation": ["VASP, PBEsol single point, 2 runs (20 atoms): 35 s (36 k-points, spin-polarised, light settings) and 49 s (120 k-points) on 32 vCPUs (AMD EPYC).", "The learned potential PET-OMat, finite-difference Hessian to precondition DFT's relaxation (20 atoms): 11 s on 4 vCPUs (Intel Xeon).", "VASP, PBEsol relaxation (20 atoms, 72 k-points, 5 steps): 68 s on 32 vCPUs (AMD EPYC).", "VASP, PBEsol single point with band energies (20 atoms, 120 k-points, bands at 172 k-points): 2.1 min on 32 vCPUs (AMD EPYC).", "Together these used 2.5 vCPU-hours."]}}